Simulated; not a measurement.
{"formula": "LaFeN3", "space_group": "C2/m", "property": "Bader charges", "method": {"name": "r²SCAN, with Bader's analysis of the density", "program": "our DFT code", "known_error": "In our tests on over 100 crystals, our DFT code's and VASP's mean charges of an element differed by 0.01 e in the median, and by about 0.3 e at most, in perchlorates, where our DFT code's match a calculation with all the electrons."}, "notes": ["Sites are numbered by element in the order of the structure's list, and are given only where an element's atoms differ by 0.05 e or more.", "A Bader charge is not an oxidation state: in a salt it's usually smaller, and in an alloy it also counts how the atoms share the space.", "Our own script averages the atoms' charges, and gives any maximum of the density on a bond between two like atoms of a non-metal or metalloid to those atoms.", "The remaining notes are on the crystal's structure and ground state.", "r²SCAN can choose the wrong magnetic order, or give one to a crystal that really has none."], "caution": "The crystal's structure or ground state is in some doubt; see the notes after the results.", "structure": {"cell": {"a": 10.929, "b": 4.007, "c": 7.457, "beta": 102.24}, "sites": [["La", "4i", 0.1747, 0, 0.2867], ["Fe", "4i", 0.4592, 0, 0.3449], ["N", "4i", 0.3491, 0, 0.9558], ["N", "4i", 0.3709, 0, 0.5324], ["N", "4i", 0.3938, 0, 0.116]], "relaxed_in": "r²SCAN", "starting_structure": "a calculated one from the Alexandria database"}, "values": {"mean_charges_e": {"La": 1.92, "Fe": 0.76, "N": -0.89}, "charges_of_unlike_sites_e": {"N1": -0.52, "N2": -1.57, "N3": -0.59}, "mean_basin_volumes_Å3": {"La": 21.5, "Fe": 15.0, "N": 14.4}}, "ground_state": {"method": "r²SCAN", "program": "our DFT code", "energy_above_hull_meV_per_atom": 203, "magnetic_order": "antiferromagnetic"}, "notes_on_the_results": {"notes": ["The remaining notes are on the crystal's structure and ground state.", "Another structure of this formula, one built by analogy with a form of LaMnN₃, in space group C2/m too but with its atoms arranged differently, lies 38 meV per atom below the crystal.", "Without a U, the gap in r²SCAN of a compound with moments on an open d shell can be several times too narrow."]}, "run_times": {"this_property": ["Our DFT code, r²SCAN single point with Bader charges (20 atoms, 140 k-points, spin-polarised): 43 s on 16 vCPUs (AMD EPYC)."]}}